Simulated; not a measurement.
{"formula": "K6CoSe4", "space_group": "P6_3mc", "property": "lattice thermal conductivity", "of": {"temperature_K": 600}, "method": {"name": "the phonons' Boltzmann equation with three-phonon, four-phonon and isotope scattering but none by spins, and wave-like tunnelling between branches, on forces from r²SCAN+rVV10", "program": "The DFT code, phono3py 4.13 and FourPhonon 1.3, with our own scripts for the force constants", "known_error": "In our tests near 300 K, some in PBEsol, crystals that were too anharmonic for this method or had imaginary modes came out at 0.3 to 4 times the measured value."}, "notes": ["The crystal is taken as perfectly ordered, and any mixing of its elements on one kind of site, as in a solid solution, would usually lower the conductivity, and greatly if their masses differ widely.", "The forces are those of the antiferromagnetic state that was calculated, at 0 K. Heat that the spins carry is left out, and so is their scattering of phonons. That scattering would lower the lattice's part, above all where the spins are disordered. In our test at 300 K, MnF₂, MnO and MnTe, and NiO and Fe₂O₃ with a U, came out at 0.7 to 1.4 times their measured conductivities, but Cr₂O₃ at 3.4 times.", "An element's sites are numbered in the order in which the structure lists them.", "Wavevectors q are in the reciprocal axes of the conventional cell.", "The remaining notes are on the crystal's structure and ground state.", "Without a U, the gap in r²SCAN+rVV10 of a compound with moments on an open d shell can be several times too narrow.", "r²SCAN+rVV10 can choose the wrong magnetic order, or give one to a crystal that really has none."], "caution": "Some of these results are doubtful; see the notes after them.", "structure": {"cell": {"a": 10.106, "c": 7.803}, "sites": [["K", "6c", 0.147, 0.853, 0], ["K", "6c", 0.4736, 0.5264, 0.3174], ["Co", "2b", "1/3", "2/3", 0.7021], ["Se", "2b", "1/3", "2/3", 0.0201], ["Se", "6c", 0.198, 0.802, 0.6028]], "relaxed_in": "r²SCAN+rVV10", "starting_structure": "a calculated one from the Materials Project"}, "values": {"conductivity_W_per_m_K": null}, "ground_state": {"method": "r²SCAN+rVV10", "program": "dft", "energy_above_hull_meV_per_atom": 0, "magnetic_order": "antiferromagnetic"}, "notes_on_the_results": {"notes": ["The conductivity isn't settled, since in displacements as large as thermal motion's at 600 K the cubic forces are 39.1% of the harmonic ones, and we trust force constants of the lattice at rest only up to 30%. Its phonons' widths are on average 6.3% of their frequencies. The fitted force constants give no imaginary phonon.", "The solution itself came to 0.60 W/(m K), as a mean over directions. That and the figures below may be far off, and count as no values. In our tests, crystals that were too anharmonic mostly came out at 0.4 to 0.9 times their measured conductivities, but CuI at 4 times. The force constants were fitted to the forces in 64 randomly displaced supercells, with Born charges found by perturbation theory with PBEsol+U, on the crystal as relaxed in that, with a U of 3.32 eV on Co.", "By direction, the solution came to 0.59 W/(m K) in the plane of a and b, and 0.61 along c.", "The heat capacity is 1.31 MJ/(m³ K). In displacements as large as classical thermal motion's, the cubic forces are 39% of the harmonic ones. The strongest bonds set that figure, which says little of a loosely held atom. Over all the modes, most of which carry little heat, the phonons' widths are on average 6.3% of their frequencies, and would be 3.7% without four-phonon scattering. Four-phonon collisions make 15% of the scattering of those that carry the heat.", "Half of the heat is carried by phonons below 29 cm⁻¹, and nine tenths below 81, in a spectrum that reaches 215 and whose widest gap runs from 181 to 193. Half is carried by free paths of over 8.9 nm, in modes that hold 0.76% of the heat capacity. Half is carried by phonons that are faster than 1.8 km/s, and half by those that live longer than 4.8 ps. These medians follow whichever modes still carry the heat, so more scattering can raise them.", "By frequency, in steps of 20 cm⁻¹ from zero, the shares of the heat are 25, 42, 15, 8, 4 and 2%, with 4% above 120. By branch, counted from the lowest at each wavevector, the first 6 carry 24, 22, 25, 3, 3 and 3%, and the other 60 together 21%.", "These are the 8 modes with the largest shares of the heat on this mesh of 343 wavevectors, each with its number of equivalent wavevectors, its frequency, speed and lifetime, and their joint share: branch 3 at q = (1/7, 0, 0), ×6, 20 cm⁻¹, 3.7 km/s, 11 ps, 6.7%; branch 3 at q = (1/7, 0, 1/7), ×12, 29 cm⁻¹, 3.3 km/s, 6.3 ps, 6.0%; branch 1 at q = (1/7, 0, 1/7), ×12, 15 cm⁻¹, 1.8 km/s, 19 ps, 5.3%; branch 2 at q = (1/7, 0, 0), ×6, 11 cm⁻¹, 2.0 km/s, 26 ps, 4.8%; branch 1 at q = (1/7, 0, 0), ×6, 11 cm⁻¹, 2.0 km/s, 21 ps, 3.8%; branch 2 at q = (1/7, 0, 1/7), ×12, 16 cm⁻¹, 1.9 km/s, 9.6 ps, 3.1%; branch 3 at q = (0, 0, 1/7), ×2, 20 cm⁻¹, 3.1 km/s, 13 ps, 2.5%; branch 3 at q = (1/7, 1/7, 1/7), ×12, 39 cm⁻¹, 2.8 km/s, 3.7 ps, 2.0%. The modes nearest Γ also stand for the longer waves that the mesh misses, so their shares, and those of the lowest frequencies, depend on the mesh.", "It would be 13% higher without four-phonon scattering, the same with one isotope of each element, and the same by relaxation times, which treat every collision as resisting the flow. Tunnelling between modes gives 36% of it, or 0.22 W/(m K), which is left out of the shares of the heat above. Our own correction for the longest sound waves, which phono3py's mesh samples poorly, gives 9% of the conductivity. In grains of 100 nm, whose walls scatter every phonon, it is 0.54 W/(m K), or 90% as much. That includes 0.22 W/(m K) of tunnelling, which was calculated again with the walls' scattering added to the modes' widths. Of the heat in those grains, tunnelling aside, half is carried below 32 cm⁻¹ and nine tenths below 87, and the lowest three branches carry 66%. With tunnelling, the conductivity within such a grain is 0.54 W/(m K) along a, 0.54 along b and 0.56 along c. Tunnelling isn't calculated again for the mean values without four-phonon scattering and with one isotope of each element, but is held at 0.22 W/(m K).", "By the fitted force constants, the lowest optical mode at Γ is 54 cm⁻¹, moving the atoms mostly perpendicular to c, with 52% of its kinetic energy on Se (40% on Se1 and 12% on Se2) and 44% on K (32% on K1 and 12% on K2); and the lowest mode of the waves that double the cell, at M, is 30 cm⁻¹, moving the atoms mostly perpendicular to c, with 54% of its kinetic energy on Se (37% on Se2 and 17% on Se1), 35% on K (18% on K1 and 16% on K2) and 11% on Co. Under 40 cm⁻¹ the fit can be off by tens of cm⁻¹, and can hide a weak instability. A mode can be low because its atoms are heavy, so these shares needn't show which atom is held most loosely.", "At 600 K its phonons are strongly damped. Heat then also shifts their frequencies, which is left out, and can change the value by a third or more.", "A separate calculation of its harmonic spectrum, by frozen waves, found no imaginary mode at its own wavevectors."]}, "run_times": {"this_property": ["Drawing of randomly displaced supercells: 2 s on 4 vCPUs (AMD EPYC).", "r²SCAN+rVV10 single point, 68 runs (spin-polarised): from 35 s (66 atoms, 4 k-points) to 4.6 min (110 atoms, 12 k-points) on 16 vCPUs, summing to 92 min.", "PBEsol+U single point, 4 runs (22 atoms, spin-polarised): from 18 s (12 k-points, light settings) to 41 s (3×3×3 k-mesh) on 4 vCPUs (AMD EPYC), summing to 1.9 min.", "PBEsol+U single point (22 atoms, 80 k-points, spin-polarised): 25 s on 16 vCPUs (AMD EPYC).", "PBEsol+U search for the lowest filling of the orbitals, 2 runs (22 atoms, 2×2×2 k-mesh, spin-polarised, light settings): 28 to 67 s each on 4 vCPUs (AMD EPYC).", "PBEsol+U relaxation (22 atoms, 3×3×3 k-mesh, spin-polarised, 4 steps): 23 s on 16 vCPUs (AMD EPYC).", "PBEsol+U single point with band energies, 2 runs (22 atoms, 80 k-points, spin-polarised): 35 s (bands at 16 k-points) and 41 s (bands at 28 k-points) on 16 vCPUs (AMD EPYC).", "PBEsol+U DFPT permittivity and Born charges with their ground state (22 atoms, 36 k-points, further k-points of its own for the field's response, spin-polarised): 2.6 min on 16 vCPUs (AMD EPYC).", "phono3py and FourPhonon, phonon Boltzmann transport with three-phonon scattering and randomly sampled four-phonon processes, after a fit of force constants to given forces (22 atoms, 343 three-phonon q-points): 2.9 min on 16 vCPUs (AMD EPYC).", "Together these used 27 vCPU-hours."]}}